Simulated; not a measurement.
{"formula": "PbScPuO6", "space_group": "P-31c", "property": "band gap", "method": {"name": "HSE06, without phonons or spin–orbit coupling", "program": "dft", "known_error": "We have no test on such magnets, and in our tests on four magnetic dioxides of actinides HSE06 missed the measured gap by 0.3 eV on average."}, "notes": ["Whether the gap is direct is judged in the zone of the magnetic cell, which is twice as large as the crystal's primitive cell and folds its bands.", "Spin–orbit coupling, which is left out, splits a partly filled f shell, and may change this gap markedly.", "The remaining notes are on the crystal's structure and ground state.", "A partly filled 5f shell has several states in r²SCAN, and a calculation can end in one that is up to 0.1 eV per atom above the lowest, with another gap and another ranking of the magnetic orders.", "r²SCAN puts the filled 5f levels of plutonium too high and the empty ones too low, so the real gap may be much wider than r²SCAN's, as it was by 1.5 to 2 eV in our tests of three dioxides.", "r²SCAN can choose the wrong magnetic order, or give one to a crystal that really has none."], "caution": "The crystal's structure or ground state is in some doubt; see the notes after the results.", "values": {"band_gap_eV": 2.39, "gap_type": "direct", "least_direct_gap_eV": 2.39, "band_gap_with_spin_orbit_eV": null}, "structure": {"cell": {"a": 5.531, "c": 10.352}, "sites": [["Pb", "2b", 0, 0, 0], ["Sc", "2c", "1/3", "2/3", 0.25], ["Pu", "2d", "2/3", "1/3", 0.25], ["O", "12i", 0.0151, 0.3773, 0.6458]], "relaxed_in": "r²SCAN", "starting_structure": "a calculated one from the Alexandria database"}, "ground_state": {"method": "r²SCAN", "program": "dft", "energy_above_hull_meV_per_atom": 69, "band_gap_eV": 1.46, "band_gap_with_spin_orbit_eV": 1.15, "magnetic_order": "antiferromagnetic"}, "notes_on_the_results": {"notes": ["HSE06 with spin–orbit coupling isn't set up here for magnets. The change that the coupling makes in r²SCAN would leave a gap of 2.08 eV, but what it does to this partly filled shell there needn't hold in HSE06.", "The remaining notes are on the crystal's structure and ground state.", "The ground state's moments on plutonium are the spins alone, without the orbital moments that spin–orbit coupling brings. The real moments on plutonium, and their order, may be quite different, or they may vanish.", "The ground state's band edges weren't searched for again with spin–orbit coupling, so its gap with that may be too wide."]}, "run_times": {"this_property": ["HSE06 single point with band energies, 2 runs (36 atoms, 16 k-points, bands at 5 k-points, spin-polarised): 12 to 16 min each on 32 vCPUs.", "PBEsol+U single point, 2 runs (36 atoms, 4 k-points, spin-polarised): 26 to 35 s each on 4 vCPUs (AMD EPYC).", "PBEsol+U search for the lowest filling of the orbitals (36 atoms, 4 k-points, spin-polarised, light settings): 34 s on 4 vCPUs (AMD EPYC).", "Together these used 15 vCPU-hours."]}}